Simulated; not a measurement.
{"formula": "Ba3Zn8Al3", "space_group": "Immm", "property": "optical response and colour of a metal", "method": {"name": "r²SCAN", "program": "dft", "known_error": "In our tests on 21 metals, its reflectance near 633 nm missed the measured one by 4 percentage points in the median, but by 19 to 28 in copper, TiN and AuAl₂, and in an earlier test by 38 in VN."}, "notes": ["The spectrum is that of independent particles, without local fields or spin–orbit coupling. The free electrons' damping isn't calculated, but taken as 0.1 eV. The transitions between bands are smeared by 0.1 eV, and their lifetimes, which would smooth peaks and dips, are left out.", "A reflectance is a flat surface's at normal incidence, and the colour is that of its mirror reflection in daylight. They and ε are means over polarisations. The film is free-standing and has that mean ε, and the sunlight is AM1.5G. The sphere is far smaller than the wavelength, and a value for a range is a mean over photon energy.", "The lowest plasmon is taken as the first energy at which ε₁ rises through zero with an ε₂ under 2, or under 5 if that zero is sharp. The strongest peak of energy loss can lie far higher. Over 8 eV ε₁ often grazes zero, so the plasmon can be many eV wide, and another zero could have counted. Its energy hasn't been tested against measurement."], "structure": {"cell": {"a": 4.328, "b": 11.278, "c": 12.905}, "sites": [["Ba", "2a", 0, 0, 0], ["Ba", "4i", 0, 0, 0.2824], ["Zn", "8l", 0, 0.2941, 0.1164], ["Zn", "8l", 0, 0.3059, 0.3218], ["Al", "2d", 0.5, 0, 0.5], ["Al", "4h", 0, 0.1864, 0.5]], "relaxed_in": "r²SCAN", "starting_structure": "a calculated one from the Alexandria database"}, "values": {"unscreened_plasma_energy_of_free_electrons_eV": 3.62, "least_unscreened_plasma_energy_over_polarisations_eV": 2.77, "polarisation_of_plasmon_and_onset": "along a", "lowest_plasmon_eV": 10.51, "interband_onset_eV": null, "reflectance_percent": {"450 nm": 61, "550 nm": 64, "633 nm": 61, "650 nm": 61}, "permittivity_at_633_nm": {"ε1": -4.7, "ε2": 25}, "interband_ε2": {"0.5 eV": 73, "0.75 eV": 47, "1 eV": 32, "1.25 eV": 30, "1.5 eV": 30, "2 eV": 25, "3 eV": 12, "5 eV": 4.2}, "plasmonic_quality_−ε1/ε2_at_633_nm": 0.19, "colour_CIELAB": {"L*": 84, "a*": -2, "b*": 2, "C*": 2}, "sunlight_absorbed_by_an_opaque_piece_percent": 36, "daylight_through_a_10_nm_film_percent": 19, "width_of_hyperbolic_range_eV": 0.0, "absorption_of_a_small_sphere_in_water_um2_per_um3": {"400 to 700 nm": 15, "700 to 1350 nm": 4.8}, "mean_interband_ε2_from_800_to_2500_nm": 40}, "ground_state": {"method": "r²SCAN", "program": "dft", "energy_above_hull_meV_per_atom": 80, "magnetic_order": "none"}, "notes_on_the_results": {"notes": ["The free electrons' plasma energy is 3.62 eV (4.5 along a, 3.4 along b and 2.8 along c). The plasmon is given for light polarised along a, where the crystal conducts best. With the transitions between bands, the lowest plasmon lies at 10.51 eV, where that polarisation's ε₁ rises through zero and ε₂, with the free electrons' part, is 0.52.", "For light polarised along a, the ε₂ of the transitions between bands is already over 1 at 0.3 eV, the lowest energy that is looked at, so no onset is given. A clear window, in which it stays under 1 just above the plasmon, is looked for only where the plasmon lies under 5 eV.", "At 633 nm, depending on the polarisation, it reflects 65% along a, 58% along b and 60% along c, a contrast of 7 points.", "The absorption of a small sphere of it in water has no strong, clear peak between 0.5 and 5 eV, but rises to 124 μm² per μm³ by 5 eV. The sphere's plasmon needs ε₁ near −3.5 and a small ε₂.", "From 1.09 eV to 1.26 eV, ε₁ is negative for one polarisation and positive for another, and that is the widest of several such stretches. But to count as hyperbolic it has to be larger in size than ε₂ in both, and no such range is 0.05 eV wide. Within that stretch it comes nearest at 1.16 eV, where ε is −5.8 + 29i along a, −4.0 + 24i along b and 0.73 + 39i along c."]}, "run_times": {"this_property": ["r²SCAN single point with independent-particle optics (14 atoms, 192 k-points, 174 bands, k·p interpolation between the k-points): 3.9 min on 4 vCPUs (Intel Xeon)."]}}